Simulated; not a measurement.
{"formula": "LiBaHoTe3", "space_group": "Cmcm", "property": "relaxed structure and formation energy", "method": {"name": "r²SCAN+rVV10", "program": "our DFT code"}, "notes": ["A learned potential took the relaxation's first steps, and DFT finished it. No distortion of lower symmetry was looked for, except any that an order of spins or orbitals brings, so the crystal may be unstable against one.", "The values with spin–orbit coupling rest on a further run, with no atom moved. All the others leave it out. In our tests on six compounds, our DFT code and VASP differed by 0.01 eV per atom on average in the coupling's effect on the formation energy.", "The hull is built from a list of measured and predicted phases of these elements, in the same method. Most of those were relaxed by a learned potential and then loosely by DFT, which in a few left the potential's cell as it was.", "A label such as Te1 counts that element's sites, in the structure's order.", "Our list of phases has no other structure of this formula, so none was compared.", "Ho is calculated as trivalent, with its 4f electrons held in the core, so their moment and levels are left out. Its PAW file is pslibrary's, regenerated with an added f projector that was set by agreement with VASP.", "Holding 4f in the core leaves false steps in formation energy from one lanthanide to the next. The energy above the hull mostly cancels these steps. A frozen 4f shell overstates the lanthanides' contraction. In our r²SCAN tests against measured cells, insulators' volumes were typically 2% too large with Pr or Nd and 1 to 2% too small with Dy to Tm, against 0.5% too large with Y, La or Lu.", "Without spin–orbit coupling, a narrow gap in r²SCAN+rVV10 of a compound of Sb, Te, Hg or Tl can be too wide as well as too narrow.", "With spin–orbit coupling a gap in r²SCAN+rVV10 is usually too narrow, so it needn't be nearer the real one than the gap without.", "Its values with spin–orbit coupling are our DFT code's without it, plus the changes that VASP finds in r²SCAN, since our DFT code can't add it with our PAW files that hold 4f electrons in the core."], "values": {"formation_energy_eV_per_atom": -1.736, "energy_above_hull_meV_per_atom": 0, "band_gap_eV": 1.2, "gap_is_direct": false, "least_direct_gap_eV": 1.41, "density_g_per_cm3": 6.05, "volume_Å3_per_atom": 31.65, "magnetic_order_without_4f_moments": "none", "formation_energy_with_spin_orbit_eV_per_atom": -1.722, "band_gap_with_spin_orbit_eV": 0.94, "least_direct_gap_with_spin_orbit_eV": 1.27, "dimensions_of_bonding": 3, "is_polar": false, "nearest_neighbours_Å": {"Li–Te": 2.71, "Ho–Te": 3.04, "Ba–Te": 3.46}, "neighbours": {"Li": "4 Te (2 at 2.71 and 2 at 2.72 Å) [LiTe₄ tetrahedron]", "Ba": "8 Te (2 at 3.46, 4 at 3.58 and 2 at 3.86 Å)", "Ho": "6 Te (2 at 3.04 and 4 at 3.09 Å) [HoTe₆ octahedron, angles 86 to 94°]", "Te1": "2 Li at 2.71 Å (112° apart), 2 Ho at 3.04 Å and 2 Ba at 3.46 Å", "Te2": "1 Li at 2.72 Å, 2 Ho at 3.09 Å and 3 Ba (2 at 3.58 and 1 at 3.86 Å)"}, "shortest_distances_of_other_pairs_Å": {"Li–Ho": 3.65, "Li–Ba": 3.98}, "lowest_mixture_of_other_formulas": [{"formula": "LiHoTe2", "space_group": "R-3m", "share_of_atoms": 0.667, "formation_energy_eV_per_atom": -1.518, "structure_is_by_analogy": true}, {"formula": "BaTe", "space_group": "Fm-3m", "share_of_atoms": 0.333, "formation_energy_eV_per_atom": -2.114, "structure_is_from": "the Materials Project"}], "energy_above_that_mixture_meV_per_atom": -20}, "structure": {"cell": {"a": 4.506, "b": 14.829, "c": 11.366}, "sites": [["Li", "4c", 0, 0.4711, 0.25], ["Ba", "4c", 0, 0.7501, 0.25], ["Ho", "4a", 0, 0, 0], ["Te", "4c", 0, 0.0728, 0.25], ["Te", "8f", 0, 0.3637, 0.0554]], "relaxed_in": "r²SCAN+rVV10", "before_relaxation": {"source": "a calculated one from the Alexandria database", "space_group": "Cmcm", "cell": {"a": 4.544, "b": 15.036, "c": 11.472}, "sites": [["Li", "4c", 0, 0.4723, 0.25], ["Ba", "4c", 0, 0.7509, 0.25], ["Ho", "4a", 0, 0, 0], ["Te", "4c", 0, 0.0736, 0.25], ["Te", "8f", 0, 0.3649, 0.056]]}}, "notes_on_the_results": {"notes": ["Through its 4 Te, Li shares edges with 3 Ba and 4 Ho, and corners with 2 Li (Li–Te–Li 112°) and 4 Ba. Through its 8 Te, Ba shares faces with 2 Ba, edges with 3 Li, 4 Ba and 6 Ho, and corners with 4 Li and 4 Ho. Through its 6 Te, Ho shares edges with 4 Li, 6 Ba and 2 Ho, and corners with 4 Ba and 2 Ho (Ho–Te–Ho 138°).", "The formation energy is relative to bcc Li, bcc Ba, hcp Ho (taken without spin, though weak 5d moments would lower that metal by about 20 meV per atom in r²SCAN with 4f frozen) and trigonal Te.", "The relaxed crystal is itself among the listed phases, one from OQMD.", "No moments survive from a start with parallel spins.", "The band gap is indirect, from Γ to the zone-boundary point k = (0, 1, 0). The least direct gap lies at the zone-boundary point k = (0, 1, 0). Here k is in the reciprocal axes of the conventional cell.", "In VASP's r²SCAN, the gap with spin–orbit coupling is 0.97 eV, against 1.23 eV without it. Its band edges weren't searched for again with spin–orbit coupling, so its gap with that may be too wide."], "on_the_method": {"known_error": "On compounds with a large volume per atom in our tests, it missed measured formation enthalpies by 0.06 eV per atom and volumes by 1.7% on average. Its competing phases and elements may have used any of our builds. Put on one zero, their energies agreed within 0.13 meV per atom in nine of ten, but about one magnetic run in fifty ended in another state."}}, "run_times": {"relaxation_and_ground_state": ["The learned potential PET-OMat, first guess at the structure, which DFT may not use (12 atoms): 8 s on 4 vCPUs (Intel Xeon).", "Our DFT code, r²SCAN+rVV10 single point, 2 runs (12 atoms): 34 s (120 k-points) and 35 s (24 k-points, spin-polarised) on 4 vCPUs (Intel Xeon).", "Our DFT code, r²SCAN+rVV10 relaxation (12 atoms, 24 k-points, 5 steps): 43 s on 4 vCPUs (Intel Xeon).", "Our DFT code, r²SCAN+rVV10 single point with band energies (12 atoms, 24 k-points, bands at 49 k-points): 8 s on 16 vCPUs (Intel Xeon).", "Our DFT code, r²SCAN+rVV10 single point with band energies (12 atoms, 24 k-points, bands at 8 k-points): 20 s on 4 vCPUs (Intel Xeon)."]}}